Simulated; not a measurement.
{"formula": "Cu3SbS4", "space_group": "Pmn2_1", "property": "point defect", "of": {"defect": "Cu vacancy", "site": ["Cu", "4b", 0.2514, 0.3316, 0.499]}, "method": {"name": "HSE06 supercell at one k-point, with the atoms held where r²SCAN left them after a search in PBEsol, and corrected for its size", "program": "VASP 6.6.1, with our DFT code for the band gap and the permittivities, and pydefect 0.10.1 for the correction", "known_error": "This sort of defect wasn't checked systematically, but donors' levels deeper than 0.1 eV were 0.3 eV from measured ones on average, and anion vacancies' 0.5 eV; those tests had no host whose gap r²SCAN closes."}, "notes": ["The values leave out spin–orbit coupling.", "The remaining notes are on the crystal's structure and ground state.", "A real form can lie above another if it is made at high pressure or temperature. DFT can also misrank two forms, as r²SCAN puts rutile above anatase, and hcp Co above bcc.", "r²SCAN puts Cu's and Ag's filled d levels too high, so such a compound's gap is typically 0.6 to 1.1 eV too narrow, and can close."], "caution": "Some of these results are doubtful; see the notes after them.", "structure": {"cell": {"a": 7.551, "b": 6.544, "c": 6.266}, "sites": [["Cu", "2a", 0, 0.1664, 0], ["Cu", "4b", 0.2514, 0.3316, 0.499], ["Sb", "2a", 0, 0.8333, 0.5026], ["S", "2a", 0, 0.1802, 0.6356], ["S", "2a", 0, 0.8324, 0.1145], ["S", "4b", 0.2388, 0.3428, 0.1352]], "relaxed_in": "r²SCAN", "starting_structure": "a calculated one from the Materials Project"}, "values": {"host_band_gap_eV": 0.47, "stable_charges": [0, -1], "further_charges_may_be_stable": true, "transition_levels": [{"charges": "0/-1", "above_valence_band_eV": null, "below_conduction_band_eV": null}]}, "ground_state": {"method": "r²SCAN", "program": "our DFT code", "energy_above_hull_meV_per_atom": 21, "magnetic_order": "none"}, "notes_on_the_results": {"notes": ["Charges from +1 to −1 were calculated, in a supercell of 64 atoms whose images lie 11.8 Å apart. There, at one mean-value k-point, away from Γ, VASP relaxed seven defect structures with PBEsol, and then, with r²SCAN, the best at each charge that the defect held. A relaxation stops, often at its first step in the second functional, once it is predicted to gain under 4 meV more in the first or 8 meV in the second, and that gain is counted. One that runs out of steps may have up to 50 meV left. The size correction (after Kumagai and Oba) uses a static permittivity of 19 to 26 by axis, from our DFT code's perturbation theory with r²SCAN. That functional gives this crystal next to no gap, so the permittivity is a rough one, from a coarse k-mesh that avoids the points of high symmetry. Of two sites it is on the one that is lowest at a charge of −1, by 0.02 eV in PBEsol. Its other charges were started only there, and on another site its levels may differ.", "VASP then ran HSE06 on two of the defect's structures and on the perfect cell, with the atoms held. Those are the states that were stable in r²SCAN or might become so, and the hybrid hasn't tested any other charge. The valence-band top is the perfect cell's highest level, moved by r²SCAN's step from its k-point to the true top, and the gap of 0.5 eV is HSE06's by our DFT code.", "As the Fermi level rises through the gap, the defect's charge goes from 0 to −1. (0/−1) isn't settled: at a charge of 0, not every starting structure settled in the search for a distortion that traps its hole. It isn't known whether the defect can turn positive.", "Counting from the valence-band top, the study from r²SCAN's energies, in the same gap, has (0/−1) not settled.", "At a charge of −1, its 4 nearest S (at first 2.28 to 2.31 Å away) move about 0.05 Å inwards.", "In HSE06 some of the charge is in a band at a charge of 0, so that state is left out.", "These further numbers aren't settled. A state at a charge of 0 isn't counted, since some of the charge is in a band. If it is counted, then by HSE06's own states, at 0 and −1, (0/−1) lies 0.11 eV inside the valence band. The energy of so spread a hole depends on the cell. At its one k-point, the perfect crystal's highest filled level lies 0.16 eV below the valence-band top, and the hole gains up to 0.11 eV by exchange with itself.", "In r²SCAN the crystal's bands meet or nearly do, so its step to the valence-band top is rough.", "The remaining notes are on the crystal's structure and ground state.", "Another structure of this formula, a measured one (COD 9011133) in space group I-42m, lies 7 meV per atom below the crystal."]}, "run_times": {"this_property": ["Our DFT code, r²SCAN single point (16 atoms, 36 k-points): 13 s on 4 vCPUs (AMD EPYC).", "Our DFT code, HSE06 single point with band energies, 2 runs (16 atoms, 54 k-points, bands at 4 k-points): 3.1 to 3.6 min each on 16 vCPUs (AMD EPYC).", "Our DFT code, HSE06 single point (16 atoms, 54 k-points): 1.7 min on 16 vCPUs (AMD EPYC).", "Our DFT code, r²SCAN single point with band energies (16 atoms, 64 k-points, bands at 4 k-points): 17 s on 4 vCPUs (AMD EPYC).", "Our DFT code, r²SCAN DFPT permittivity and Born charges with their ground state (16 atoms, 36 k-points): 4.6 min on 16 vCPUs (AMD EPYC).", "Our DFT code, r²SCAN DFPT Γ-point phonons with their ground state (16 atoms, 36 k-points): 47 min on 16 vCPUs (AMD EPYC).", "pydefect, finite-size charge corrections, 8 runs: 2 to 3 s each on 4 vCPUs, summing to 17 s.", "Its runs, timed or not, include those on the perfect crystal, and the semilocal search for the defect's structures."]}}